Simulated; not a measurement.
{"formula": "SrAu2GeSe4", "space_group": "I222", "property": "Pockels effect", "method": {"name": "r²SCAN perturbation theory for χ⁽²⁾, the Raman tensors and the Born charges, and r²SCAN+rVV10 finite displacements for the vibrations at Γ, in a clamped cell at 0 K and at low optical frequency", "program": "The DFT code, with our own scripts for combining those by Veithen, Gonze and Ghosez's formula", "known_error": "In our tests on three crystals whose gaps in r²SCAN are under 1.5 eV, CdSe's r was 0.9 times the measured one, GaAs's 1.4 times, and CuCl's had the wrong sign."}, "notes": ["r is in Voigt's notation, with x, y and z along a, b and c. Symmetry gives the entries that aren't listed, and all change sign in the inverted crystal.", "Each largest value is over all polarisations of the light and directions of the field. The field's sense, which isn't given, is the one that makes r positive, and its parts' signs follow that.", "A field E changes the refractive index n by −n³rE/2.", "A direction in square brackets is a lattice vector's.", "The values leave out spin–orbit coupling."], "caution": "The crystal's structure or ground state is in some doubt; see the notes after the results.", "structure": {"cell": {"a": 6.666, "b": 7.751, "c": 8.175}, "sites": [["Sr", "2a", 0, 0, 0], ["Au", "4h", 0.5, 0.3103, 0], ["Ge", "2d", 0, 0.5, 0], ["Se", "8k", 0.2009, 0.3219, 0.1726]], "relaxed_in": "r²SCAN+rVV10", "starting_structure": "a calculated one, made by putting other elements into a structure from the Materials Project or the Crystallography Open Database and relaxing it with the learned potential PET-OMat"}, "values": {"largest_r_pm_per_V": 5.42, "largest_n3r_pm_per_V": 98.3, "largest_n3r_over_the_permittivity_along_the_field_pm_per_V": 6.06, "of_the_largest_r": {"light_polarised": "along [011]", "field": "along a", "electrons_part_pm_per_V": 2.42, "ions_part_pm_per_V": 2.99, "clamped_permittivity_along_the_field": 16.6, "vibrations_that_give_most": [{"frequency_cm-1": 29, "part_pm_per_V": 3.5, "kinetic_energy": "59% on Sr, 29% on Se and 11% on Au"}, {"frequency_cm-1": 258, "part_pm_per_V": -0.77, "kinetic_energy": "55% on Ge and 44% on Se"}]}, "of_the_largest_n3r_over_the_permittivity": {"light_polarised": "at θ = 43° from z and φ = 59° from x", "field": "at θ = 85° from z and φ = 42° from x", "refractive_index": 2.678, "r_pm_per_V": 4.19, "electrons_part_pm_per_V": 2.19, "ions_part_pm_per_V": 1.99, "clamped_permittivity_along_the_field": 13.3, "vibrations_that_give_most": [{"frequency_cm-1": 29, "part_pm_per_V": 2.21, "kinetic_energy": "59% on Sr, 29% on Se and 11% on Au"}, {"frequency_cm-1": 258, "part_pm_per_V": -0.48, "kinetic_energy": "55% on Ge and 44% on Se"}]}, "r_pm_per_V": {"r41": 5.42, "r63": 2.19, "r52": 2.03}, "electrons_parts_pm_per_V": {"r41": 2.42, "r63": 2.12, "r52": 1.75}, "ions_parts_pm_per_V": {"r41": 3.0, "r63": 0.07, "r52": 0.29}, "refractive_indices_for_light_polarised": {"along a": 2.942, "along b": 2.5, "along c": 2.755}}, "ground_state": {"method": "r²SCAN+rVV10", "program": "dft", "energy_above_hull_meV_per_atom": 33, "magnetic_order": "none"}, "notes_on_the_results": {"notes": ["The electrons' response keeps r²SCAN's own gap, which is about 0.7 eV on its k-mesh, though a mesh can miss the band edges. The cell is clamped, as above its acoustic resonances, so the part that a piezoelectric strain adds is left out.", "An assumed error of 0.06 eV/Å² in the force constants could change the largest r by about 0.76 pm/V.", "The product n³r is largest for about the same light and field as r.", "An assumed error of 0.06 eV/Å² in the force constants could change the r in the largest n³r over the permittivity by about 0.49 pm/V.", "The remaining notes are on the crystal's structure and ground state.", "At its size, the gap in r²SCAN+rVV10 is typically 20 to 40% too narrow, by our tests, and can be under half the real one."]}, "run_times": {"this_property": ["r²SCAN DFPT Raman tensors and χ⁽²⁾ with their ground state (8 atoms, 4×4×4 k-mesh, 8×8×8 k-mesh for the density and further k-points of its own for the field's response): 7.6 min on 16 vCPUs (AMD EPYC).", "r²SCAN+rVV10 finite-difference Γ-point phonons with their ground state, 2 runs (8 atoms): 1.7 min (192 k-points) and 5.5 min (9×9×9 k-mesh) on 16 vCPUs (AMD EPYC).", "r²SCAN DFPT permittivity and Born charges with their ground state (8 atoms, 192 k-points, further k-points of its own for the field's response): 1.8 min on 4 vCPUs (Intel Xeon 6975P-C).", "Together these used 4.0 vCPU-hours."]}}